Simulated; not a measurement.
{"formula": "Sc4SiSe2S", "space_group": "P2/m", "property": "Bader charges", "method": {"name": "r²SCAN, with Bader's analysis of the density", "program": "our DFT code", "known_error": "In our tests on over 100 crystals, our DFT code's and VASP's mean charges of an element differed by 0.01 e in the median, and by about 0.3 e at most, in perchlorates, where our DFT code's match a calculation with all the electrons."}, "notes": ["A Bader charge is not an oxidation state: in a salt it's usually smaller, and in an alloy it also counts how the atoms share the space.", "Our own script averages the atoms' charges, and gives any maximum of the density on a bond between two like atoms of a non-metal or metalloid to those atoms.", "Electrons between the atoms, as in an electride, count as an atom's unless the density has a maximum there."], "values": {"mean_charges_e": {"Sc": 1.62, "Si": -1.99, "Se": -1.44, "S": -1.6}, "mean_basin_volumes_Å3": {"Sc": 11.3, "Si": 29.1, "Se": 29.3, "S": 25.9}}, "structure": {"cell": {"a": 6.604, "b": 3.803, "c": 6.686, "beta": 109.2}, "sites": [["Sc", "2m", 0.2534, 0, 0.7715], ["Sc", "2n", 0.2416, 0.5, 0.2325], ["Si", "1a", 0, 0, 0], ["Se", "1f", 0, 0.5, 0.5], ["Se", "1g", 0.5, 0, 0.5], ["S", "1e", 0.5, 0.5, 0]], "relaxed_in": "r²SCAN", "starting_structure": "a calculated one from the Alexandria database"}, "ground_state": {"method": "r²SCAN", "program": "our DFT code", "energy_above_hull_meV_per_atom": 13, "magnetic_order": "none"}, "run_times": {"this_property": ["Our DFT code, r²SCAN single point with Bader charges (8 atoms, 560 k-points): 13 s on 16 vCPUs (AMD EPYC)."]}}